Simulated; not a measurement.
{"formula": "Li2B4O7", "space_group": "I4_1cd", "property": "relaxed structure and ground state", "method": {"name": "PBEsol", "program": "dft", "in_general": "The crystal is relaxed with density functional theory in a plane-wave PAW code, using PBEsol, a GGA functional, with spin. DFT starts from a learned potential's guess (PET-MAD or PET-OMat) where that lies near the starting structure, and from the starting structure too where the guess goes far. A few collinear magnetic orders are tried wherever a moment survives, and the relaxation keeps the starting symmetry unless such an order lowers it. All this is at 0 K, for perfectly ordered crystals, without zero-point energy, spin–orbit coupling, a Hubbard U or long-range dispersion forces."}, "structure": {"cell": {"a": 9.468, "c": 10.551}, "sites": [["Li", "16b", 0.1594, 0.175, 0], ["B", "16b", 0.0507, 0.1129, 0.7428], ["B", "16b", 0.0837, 0.3316, 0.6107], ["O", "8a", 0, 0, 0.1636], ["O", "16b", 0.0597, 0.3448, 0.0907], ["O", "16b", 0.0704, 0.1774, 0.3142], ["O", "16b", 0.1344, 0.2196, 0.6773]], "relaxed_in": "PBEsol", "starting_structure": "a measured one from the Crystallography Open Database", "before_relaxation": {"space_group": "I4_1cd", "cell": {"a": 9.479, "c": 10.29}, "sites": [["Li", "16b", 0.1497, 0.1651, 0], ["B", "16b", 0.0537, 0.1125, 0.7316], ["B", "16b", 0.0861, 0.3319, 0.5999], ["O", "8a", 0, 0, 0.1492], ["O", "16b", 0.0568, 0.3438, 0.0803], ["O", "16b", 0.0671, 0.1776, 0.3054], ["O", "16b", 0.1372, 0.2183, 0.6645]]}}, "values": {"volume_Å3_per_atom": 9.1, "density_g_per_cm3": 2.38, "formation_energy_eV_per_atom": -2.485, "band_gap_eV": 5.78, "least_direct_gap_eV": 5.84, "magnetic_order": "none"}, "measured": ["Measured at an unlisted temperature: a = 9.479 Å and c = 10.290 Å (Muradyan et al., Kristallografiya 34, 1400, 1989; COD 1511473). The relaxed volume is 2.3% larger. In the measured cell, the relaxed fractional coordinates put every atom within 0.17 Å of its measured place."], "notes_on_the_results": {"notes": ["Relaxed Li₂B₄O₇: space group I4_1cd, 52 atoms in the primitive cell, 9.10 Å³ per atom, 2.38 g/cm³", "Neighbours: Li has 7 O (4 at 1.96 to 2.10 and 3 at 2.83 to 2.93 Å) [1 more O at 3.24 Å]. B1 has 4 O at 1.44 to 1.52 Å. B2 has 3 O (1 at 1.36, 1 at 1.37 and 1 at 1.38 Å). O1 has 2 B at 1.44 Å (109° apart) and 2 Li at 2.83 Å. O2 has 2 B at 1.38 and 1.52 Å (119° apart) and 2 Li at 2.00 and 2.10 Å. O3 and O4 have 2 B at 1.36 to 1.50 Å (116 to 126° apart) and 1 Li at 1.96 to 2.04 Å. The shortest Li–B distance is 2.64 Å and Li–Li 3.07 Å.", "Formation energy: −2.485 eV per atom, from bcc Li (space group Im-3m), α-rhombohedral B (space group R-3m) and O₂ molecules.", "Magnetism: no moments survive from a start with parallel spins.", "Band gap (PBEsol): 5.78 eV, indirect, from the zone-boundary point k = (0, 0, 1) to Γ. The least direct gap is 5.84 eV, at Γ. Here k is in the reciprocal axes of the conventional cell."]}, "run_times": {"this_calculation": ["The learned potential PET-MAD, first guess at the structure, which DFT may not use (52 atoms): 11 s on 4 vCPUs (Intel Xeon).", "PBEsol single point (52 atoms, 3×3×3 k-mesh, spin-polarised): 73 s on 4 vCPUs (Intel Xeon).", "PBEsol single point (52 atoms, 5×5×5 k-mesh): 19 s on 16 vCPUs (Intel Xeon).", "PBEsol relaxation (52 atoms, 3×3×3 k-mesh, 7 steps): 39 s on 16 vCPUs (Intel Xeon).", "PBEsol single point with band energies, 2 runs (52 atoms, 3×3×3 k-mesh): 9 s (bands at 12 k-points) and 17 s (bands at 37 k-points) on 16 vCPUs (AMD EPYC).", "Together these used 28 vCPU-minutes."]}}